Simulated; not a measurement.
{"defect": "a vacancy of O", "place": "3.7 Å from the electrode's outer plane at interface 1, in the amorphous Al₂O₃", "stack": "amorphous Al₂O₃ between Mo(110) electrodes with 6.2 more O per nm²", "series": ["A vacancy of O, in a stack of amorphous Al₂O₃ between Mo(110) electrodes with 6.2 more O per nm², by its depth"], "model": "The clean cell has 259 atoms and an area of 112 Å², with sides of 10.3 and 10.9 Å. It repeats the electrode and the oxide with no vacuum, so it's a shorted capacitor with two interfaces, whose outer planes of metal are 19.3 Å apart. The electrode is 5 atomic planes of bcc Mo(110). It has r²SCAN's lattice. The oxide has 7 O atoms beyond its formula for each interface. So thin a glass lies partly in layers along the electrodes. The learned potential PET-MAD melted the oxide and cooled it over 19 ps to its bulk's density, with springs that kept the electrode whole and the layers from mixing. r²SCAN took one of 3 such stacks, in which less space charge was frozen than in the lowest, tried 14 local disturbances on it (none of the last round lowered it by over 0.06 eV), and relaxed its atoms and period. It is one model, and a real interface has many structures. A barrier comes from a straight line through the oxide's inner potentials, extended towards the metal, though in a glass they can bend. ", "method": "Plane-wave PAW DFT, with waves that fade out about a cutoff of 510 eV and end at 561, a shifted 2×2×1 k-mesh and 0.2 eV of Gaussian smearing, extrapolated to none. The meta-GGA r²SCAN and the screened hybrid HSE06 each relaxed all the atoms, and the meta-GGA LAK is a single point on r²SCAN's structures. Each functional's last run had a search for lower electronic states, and a free spin unless a note says otherwise. A hybrid gives the oxide the widest gap of these, and is the least suited to the metal. The learned potential PET-MAD relaxed 19 starts at this site. r²SCAN relaxed 4 of the resulting forms and the unrelaxed site, and then the lowest with its ions moved as for a higher and a lower charge. HSE06 began from r²SCAN's lowest, from any near rival of another charge, from the unrelaxed site, and with those moves if a level lay near the Fermi level. Before r²SCAN's lowest form was chosen, another learned potential relaxed 64 distortions of the best so far, and r²SCAN relaxed 3 of the new forms that it gave. The lattice is the clean stack's. Every formation energy includes r²SCAN's step to a 4×4×1 mesh, which is +0.00 eV. The oxide's band edges are its bulk's in the same functional, lined up by the potential at its inner atoms. A glass's lie in the tails of its bands. The cell is neutral, so any charge on the defect comes from the electrodes, whose Fermi level sets it. Every value is for this cell's 8.9 × 10¹³ defects per cm², with no correction to a lone defect. Inside the oxide that density favours smaller charges, lowers a positive defect's levels and raises a negative one's. No value has vibrations or temperature.", "known_errors": "Against 10 measured barriers for electrons, in stacks with stoichiometric interfaces, HSE06 was 1.34 eV off on average (42% of their size), mostly too low. That failed our check, as it did no better between like cases than predicting no change. Against 8 measured barriers for electrons, in stacks with oxidised interfaces, HSE06 was 0.80 eV off on average (25% of their size), mostly too low. That failed our check, as it did no better between like cases than predicting no change. A defect's shift of the barrier had the measured sign in 9 of 9 cases in HSE06, as a median over sites, though 7 of those medians were under 0.1 eV. No formation energy or size of a shift was checked. Where this model's barriers differ from a real gate's, a defect inside the oxide can take another charge there, and its energy differs by about its charge times that. In r²SCAN, doubling the cell's area (at one k-point) lowered the formation energies of charged defects inside the oxide by 0.07 to 0.21 eV in HfO₂ (four cases, averaging 3.5% of their mean size) and by 0.4 to 0.5 eV in SiO₂ (three, 23%). It moved two in amorphous Al₂O₃ by −0.1 and +0.7 eV, the second of which had rebuilt the small cell's glass, and two at an interface by up to 0.06 eV. A harder search, from other random starts, agreed within 0.02 eV in 22 of 23 sampled cases, and lowered one O vacancy in a glass by 1.4 eV (23%). Both used only PET-MAD. Further starts from another learned potential lowered 5 of 50 cases by over 0.1 eV, by a median of 0.4 eV (19%) and up to 4.8, and the method says whether this case had those. No search annealed, so a lower form can still be missed, above all in a glass.", "notes": ["The functionals give it different charges, as the electrode's gain shows, and so different shifts.", "In HSE06 the bonding also changed over 5 Å from the defect (Mo71–O247, Mo80–O165 and O147–Al201), which is particular to this model, and the bands' shifts include that dipole.", "The barrier's shift is this form's, and not the defect's in general. In r²SCAN another form is 0.08 eV higher, and at this cell's density shifts it by +0.22 eV instead of −0.01.", "In HSE06, LAK and r²SCAN the program warned that some Bader basins are unstable, as they can be in a metal, so those atoms' charges are less sure."], "conventions": "A formation energy exchanges atoms with O₂ molecules. Edges and peaks count from the Fermi level, and the near atoms' places from the defect, with z rising through the oxide from interface 1 to 2. The barrier runs from the Fermi level to the oxide's conduction edge, and HSE06's is for its own relaxed stack. The bands' shift fades towards a far electrode because the two are shorted. The barrier's shift follows that of the bands back to the nearer interface, and a positive one raises the electrode's effective work function. A peak is one in the density of Kohn–Sham states on the oxide's atoms near the defect, between −5 and +2.8 eV, and isn't a charge transition level. An orbital of both spins that lay wholly on those atoms would count as two states. The energy of moving this site's O atom elsewhere is the vacancy's formation energy plus that of the O in its new place, in a separate cell with r²SCAN's structure, so the two don't interact. A negative scavenging energy means that the electrode's interior would take it. An O that is added at the interface often takes another's site and pushes that one along it or into the oxide, so its energy depends on this model's structure.", "the_site_in_the_clean_stack_in_r²SCAN": [{"atom": "O249", "bonds_angstrom": ["Al 1.83", "Al 1.84", "Al 1.88"], "bader_charge": -1.74}], "formation_energy_eV": {"HSE06": 6.8, "LAK": 7.03, "r²SCAN": 7.08}, "scavenging_energies_eV": {"between the electrode's inner atoms": {"HSE06": 6.11, "LAK": 6.0, "r²SCAN": 5.95}}, "moving_its_O_to_the_nearer_interface_eV": {"HSE06": 2.33, "LAK": 2.37, "r²SCAN": 2.31}, "electron_barrier_of_the_clean_interface_eV": {"HSE06": 1.69, "LAK": 1.5, "r²SCAN": 1.46}, "shift_of_that_barrier_eV": {"HSE06": 1.1, "LAK": -0.01, "r²SCAN": -0.01}, "agreement_of_the_functionals": {"formation_energy": "the same sign in all, with a spread of 0.28 eV, or 4% of its mean size", "shift_of_the_barrier": "within 0.02 eV of zero in some, with a spread of 1.11 eV, or 297% of its mean size"}, "relaxed_structure": {"HSE06": {"bonds_angstrom": {"Al120": {"O108": 1.78, "O87": 1.8, "O252": 1.83, "Al226": 2.69}, "Al226": {"O214": 1.77, "O90": 1.79, "O168": 1.81, "Al120": 2.69}, "Al111": {"O246": 1.81, "O215": 1.83, "O173": 1.84, "O166": 1.85}}, "distances_across_the_vacancy_angstrom": {"Al120–Al226": {"now": 2.69, "clean": 2.99}, "Al120–Al111": {"now": 3.06, "clean": 3.18}, "Al226–Al111": {"now": 3.31, "clean": 3.27}}, "new_bonds_between_host_atoms_angstrom": {"Mo65–O215": 2.39, "Mo75–Al197": 2.76, "Al136–O163": 1.8}, "broken_bonds_angstrom": {"Mo71–O247": 3.0, "Mo72–O163": 3.21, "Mo80–O165": 3.34, "Al113–O150": 2.58, "Al136–O141": 3.2, "O147–Al201": 2.52, "O173–Al197": 2.95}, "largest_move_of_a_host_atom_angstrom": {"within 5 Å": 1.26, "beyond": 0.56}, "near_atoms_angstrom": {"Al120": [-0.75, -1.15, -0.63], "Al226": [-1.17, 1.15, 0.71], "Al111": [1.73, 0.63, -0.77], "O173": [2.24, -0.52, 0.56], "O87": [0.46, -2.48, -0.62], "O166": [0.94, 1.09, -2.38], "O252": [-1.27, -0.86, -2.36], "O168": [-0.63, 2.76, 0.08], "O90": [-1.47, 0.52, 2.37], "O108": [-2.15, -1.85, 0.22], "O214": [-2.82, 1.0, 0.06], "Al136": [1.98, -2.25, 0.27], "Al101": [-1.95, -1.41, 2.15], "O246": [2.26, 2.3, -0.34], "O141": [-0.46, -2.23, 2.34], "O215": [3.05, 0.0, -1.87], "O251": [-1.94, 1.97, -2.42]}}, "r²SCAN": {"bonds_angstrom": {"Al120": {"O252": 1.75, "O87": 1.79, "O108": 1.8, "Al226": 2.75}, "Al226": {"O214": 1.77, "O168": 1.78, "O90": 1.79, "Al120": 2.75}, "Al111": {"O215": 1.79, "O166": 1.8, "O246": 1.81, "O173": 2.08}}, "distances_across_the_vacancy_angstrom": {"Al120–Al226": {"now": 2.75, "clean": 2.99}, "Al120–Al111": {"now": 3.12, "clean": 3.18}, "Al226–Al111": {"now": 3.24, "clean": 3.26}}, "largest_move_of_a_host_atom_angstrom": {"within 5 Å": 0.19, "beyond": 0.09}}}, "other_minima_without_the_electronic_search": {"HSE06": [{"eV_higher": 0.08}], "r²SCAN": [{"eV_higher": 0.08}, {"eV_higher": 0.17}, {"eV_higher": 0.4}, {"eV_higher": 0.65}]}, "electrons": {"HSE06": {"oxide_edges_nearest_the_defect_in_the_clean_stack_eV": {"valence": -3.76, "conduction": 1.68}, "those_edges_as_the_layer_of_defects_shifts_them_eV": {"valence": -3.35, "conduction": 2.09}, "peaks_that_it_adds_in_that_gap": [{"eV": -2.63, "state": "filled", "states_on_the_near_atoms": 3.4, "mostly_on": ["O141"]}, {"eV": -1.97, "state": "filled", "states_on_the_near_atoms": 1.5, "mostly_on": ["Al120", "Al226", "Al111"]}], "bader_electrons_gained_by_the_electrode": 0.25, "bader_charges": {"Al120": 1.36, "Al226": 2.3, "Al111": 2.46}, "their_changes_from_the_clean_stack": {"Al120": -1.2, "Al226": -0.26, "Al111": -0.12}, "spin_on_the_near_atoms_muB": 0.0, "shift_of_the_oxide's_bands_eV_by_distance_from_that_interface": {"4 Å": 0.44, "8 Å": 0.66, "10 Å": 0.53, "13 Å": 0.36, "16 Å": 0.15}}, "LAK": {"oxide_edges_nearest_the_defect_in_the_clean_stack_eV": {"valence": -2.98, "conduction": 1.5}, "those_edges_as_the_layer_of_defects_shifts_them_eV": {"valence": -2.98, "conduction": 1.5}, "peaks_that_it_adds_in_that_gap": [{"eV": -2.61, "state": "filled", "states_on_the_near_atoms": 1.5, "mostly_on": ["Al120", "Al226", "Al111"]}], "bader_electrons_gained_by_the_electrode": 0.0, "bader_charges": {"Al120": 1.44, "Al226": 2.29, "Al111": 2.39}, "their_changes_from_the_clean_stack": {"Al120": -1.14, "Al226": -0.3, "Al111": -0.2}, "spin_on_the_near_atoms_muB": 0.0, "shift_of_the_oxide's_bands_eV_by_distance_from_that_interface": {"4 Å": 0.0, "8 Å": -0.01, "10 Å": 0.0, "13 Å": 0.0, "16 Å": 0.0}}, "r²SCAN": {"oxide_edges_nearest_the_defect_in_the_clean_stack_eV": {"valence": -2.92, "conduction": 1.45}, "those_edges_as_the_layer_of_defects_shifts_them_eV": {"valence": -2.92, "conduction": 1.46}, "peaks_that_it_adds_in_that_gap": [{"eV": -2.43, "state": "filled", "states_on_the_near_atoms": 1.5, "mostly_on": ["Al120", "Al226", "Al111"]}], "bader_electrons_gained_by_the_electrode": 0.0, "bader_charges": {"Al120": 1.52, "Al226": 2.25, "Al111": 2.36}, "their_changes_from_the_clean_stack": {"Al120": -1.06, "Al226": -0.33, "Al111": -0.22}, "spin_on_the_near_atoms_muB": 0.0, "shift_of_the_oxide's_bands_eV_by_distance_from_that_interface": {"4 Å": 0.0, "8 Å": -0.01, "10 Å": 0.0, "13 Å": 0.0, "16 Å": 0.0}}}, "run_times": ["search of the defect's forms with the learned potential PET-MAD, 3 runs (258 to 260 atoms): 132 to 316 s each on 16 vCPUs (AMD EPYC, Intel Xeon).", "relaxation with r²SCAN, 25 runs (258 to 260 atoms): 69 to 800 s each on 16 vCPUs (AMD EPYC, Intel Xeon).", "single point with r²SCAN, 10 runs (258 to 260 atoms): 272 to 1,340 s each on 16 vCPUs (AMD EPYC).", "relaxations with a learned potential, and not DFT, 3 runs (258 to 260 atoms): 9 to 15 s each on one shared H100.", "single point with HSE06, 3 runs (258 to 259 atoms): 153 to 157 s each on one H200.", "relaxation with HSE06 (259 atoms): 38 s on one H100.", "single point with HSE06, 4 runs (258 to 260 atoms): 148 to 203 s each on one H100.", "relaxation with HSE06, 5 runs (258 to 259 atoms): 35 to 53 s each on one H200.", "single point with LAK, 6 runs (258 to 260 atoms): 894 to 2,096 s each on 16 vCPUs (AMD EPYC).", "survey of an interstitial's places with the learned potential PET-MAD, 2 runs (260 atoms): 127 to 194 s each on 16 vCPUs (AMD EPYC).", "single point with PBEsol, 3 runs (259 to 260 atoms): 379 to 652 s each on 16 vCPUs (AMD EPYC)."]}